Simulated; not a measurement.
{"formula": "MnAl", "space_group": "P4/mmm", "property": "core-level binding energy in X-ray photoemission", "of": {"line": "Mn 2p3/2"}, "method": {"name": "HSE06 without the valence electrons' spin–orbit coupling, with a core electron lifted to the Fermi level on one atom in a supercell of 32 atoms, and the valence electrons relaxed (ΔSCF)", "program": "dft", "known_error": "In our tests without moments, this calculation in HSE06 put 15 measured lines of elements past Ti too low by 0.4 to 2.8 eV, so only differences between one element's crystals should be set against measurements."}, "notes": ["Whether the hole leaves its atom in the same spin state wasn't checked.", "The energies are the calculation's own, with no measured line to set their scale. In the supercell, the DFT code's search for a lower state of the electrons was off. Satellites, vibrations and surfaces are left out.", "The remaining notes are on the crystal's structure and ground state.", "r²SCAN can give a metal moments that are too large, or that the real one lacks, and can choose the wrong order.", "r²SCAN's large moments on Mn made several metals' volumes over 5% too large in our tests."], "caution": "Some of these results are doubtful; see the notes after them.", "structure": {"cell": {"a": 2.786, "c": 3.578}, "sites": [["Mn", "1a", 0, 0, 0], ["Al", "1d", 0.5, 0.5, 0.5]], "relaxed_in": "r²SCAN", "starting_structure": "a calculated one from the Materials Project"}, "values": {"binding_energy_from_the_fermi_level_eV": 637.3, "counted_from": "the Fermi level"}, "ground_state": {"method": "r²SCAN", "program": "dft", "energy_above_hull_meV_per_atom": 0, "magnetic_order": "antiferromagnetic"}, "notes_on_the_results": {"notes": ["The same calculation in plain r²SCAN gives 641.08 eV. Part of that difference is the core's own, and alike in all of the element's crystals.", "The spins were started in the crystal's antiferromagnetic order. The calculated moment on Mn, if it is real, would split the line into a multiplet. The hole's spin is lined up with it in the cheaper way, and only that one energy is given."]}, "run_times": {"this_property": ["HSE06 single point (4 atoms, 600 k-points, spin-polarised): 71 s on 16 vCPUs (AMD EPYC).", "HSE06 ΔSCF core-level binding energy from a ground state and a core-hole run (32 atoms, 75 k-points, spin-polarised): 28 min on 16 vCPUs (AMD EPYC).", "r²SCAN single point (4 atoms, 600 k-points, spin-polarised): 7 s on 4 vCPUs (AMD EPYC).", "r²SCAN ΔSCF core-level binding energy from a ground state and a core-hole run (32 atoms, 75 k-points, spin-polarised): 60 s on 16 vCPUs (AMD EPYC).", "Together these used 7.9 vCPU-hours."]}}